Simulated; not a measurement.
{"formula": "BaPtIn4", "space_group": "Pmma", "property": "optical response and colour of a metal", "method": {"name": "r²SCAN", "program": "dft", "known_error": "In our tests on 21 metals, its reflectance near 633 nm missed the measured one by 4 percentage points in the median, but by 19 to 28 in copper, TiN and AuAl₂, and in an earlier test by 38 in VN."}, "notes": ["The spectrum is that of independent particles, without local fields or spin–orbit coupling. The free electrons' damping isn't calculated, but taken as 0.1 eV. The transitions between bands are smeared by 0.1 eV, and their lifetimes, which would smooth peaks and dips, are left out.", "A reflectance is a flat surface's at normal incidence, and the colour is that of its mirror reflection in daylight. They and ε are means over polarisations. The film is free-standing and has that mean ε, and the sunlight is AM1.5G. The sphere is far smaller than the wavelength, and a value for a range is a mean over photon energy.", "The lowest plasmon is taken as the first energy at which ε₁ rises through zero with an ε₂ under 2, or under 5 if that zero is sharp. The strongest peak of energy loss can lie far higher. Over 8 eV ε₁ often grazes zero, so the plasmon can be many eV wide, and another zero could have counted. Its energy hasn't been tested against measurement."], "caution": "The crystal's structure or ground state is in some doubt; see the notes after the results.", "values": {"unscreened_plasma_energy_of_free_electrons_eV": 3.69, "least_unscreened_plasma_energy_over_polarisations_eV": 3.47, "polarisation_of_plasmon_and_onset": "along b", "lowest_plasmon_eV": 11.08, "interband_onset_eV": null, "reflectance_percent": {"450 nm": 62, "550 nm": 63, "633 nm": 62, "650 nm": 62}, "permittivity_at_633_nm": {"ε1": -6.0, "ε2": 25}, "interband_ε2": {"0.5 eV": 26, "0.75 eV": 36, "1 eV": 44, "1.25 eV": 43, "1.5 eV": 36, "2 eV": 25, "3 eV": 12, "5 eV": 4.9}, "plasmonic_quality_−ε1/ε2_at_633_nm": 0.23, "colour_CIELAB": {"L*": 83, "a*": -1, "b*": 0, "C*": 1}, "sunlight_absorbed_by_an_opaque_piece_percent": 37, "daylight_through_a_10_nm_film_percent": 19, "width_of_hyperbolic_range_eV": 0.0, "absorption_of_a_small_sphere_in_water_um2_per_um3": {"400 to 700 nm": 14, "700 to 1350 nm": 3.8}, "mean_interband_ε2_from_800_to_2500_nm": 38}, "structure": {"cell": {"a": 8.588, "b": 4.463, "c": 8.273}, "sites": [["Ba", "2e", 0.25, 0, 0.4016], ["Pt", "2e", 0.25, 0, 0.8145], ["In", "2a", 0, 0, 0], ["In", "2f", 0.25, 0.5, 0.0621], ["In", "4j", 0.0655, 0.5, 0.712]], "relaxed_in": "r²SCAN", "starting_structure": "a calculated one from the Alexandria database"}, "ground_state": {"method": "r²SCAN", "program": "dft", "energy_above_hull_meV_per_atom": 53, "magnetic_order": "none"}, "notes_on_the_results": {"notes": ["The free electrons' plasma energy is 3.69 eV (3.5 along a, 3.9 along b and 3.7 along c). The plasmon is given for light polarised along b, where the crystal conducts best. That polarisation's ε₁ first rises through zero at 0.70 eV, but with an ε₂ of 33 that is too damped to count as a plasmon. The lowest zero that is sharp, or has little loss, is the plasmon at 11.08 eV.", "Up to 8 eV, the mean ε₂ of the transitions between bands has a local peak of 45 at 1.1 eV. For light polarised along b, the ε₂ of the transitions between bands is already over 1 at 0.3 eV, the lowest energy that is looked at, so no onset is given. A clear window, in which it stays under 1 just above the plasmon, is looked for only where the plasmon lies under 5 eV.", "At 633 nm, by axis, ε is −14 + 29i along a, 4.1 + 21i along b and −8.3 + 26i along c. Depending on the polarisation, it reflects 69% along a, 52% along b and 64% along c, a contrast of 17 points.", "The absorption of a small sphere of it in water has no strong, clear peak between 0.5 and 5 eV, but rises to 108 μm² per μm³ by 5 eV. The sphere's plasmon needs ε₁ near −3.5 and a small ε₂.", "From 1.27 eV to 2.36 eV, ε₁ is negative for one polarisation and positive for another, and that is the widest of several such stretches. But to count as hyperbolic it has to be larger in size than ε₂ in both, and no such range is 0.05 eV wide. Within that stretch it comes nearest at 2.03 eV, where ε is −13 + 26i along a, 4.5 + 22i along b and −9.4 + 25i along c.", "The remaining notes are on the crystal's structure and ground state.", "Another structure of this formula, one built by analogy with a form of SrPtIn₄, in space group Cmcm, lies 35 meV per atom below the crystal."]}, "run_times": {"this_property": ["r²SCAN single point with independent-particle optics (12 atoms, 192 k-points, 96-point k-mesh for the optics, 189 bands, k·p interpolation between the k-points): 3.6 min on 4 vCPUs (Intel Xeon)."]}}